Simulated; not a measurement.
{"formula": "C4H6ClN3O4", "space_group": "P2_1/c", "property": "band gap", "method": {"name": "HSE06, without phonons or spin–orbit coupling, but for the values that name the coupling", "program": "dft", "known_error": "In our tests on crystals of molecules or rare-gas atoms, HSE06's gap was 2 to 4.6 eV narrower than our G₀W₀'s and 3.8 narrower than one measured band gap, though 0.3 above one edge of absorption."}, "notes": ["HSE06's band edges were sought on its k-mesh, at points where the ground state's bands lie at or near their edges, and where its own levels pointed to a narrower gap. So a place that symmetry doesn't fix is usually taken from those bands, and is only rough.", "Coordinates of k are in the reciprocal axes of the conventional cell."], "structure": {"cell": {"a": 5.293, "b": 8.834, "c": 15.558, "beta": 107.55}, "sites": [["C", "4e", 0.0535, 0.1591, 0.1033], ["C", "4e", 0.1212, 0.1708, 0.0254], ["C", "4e", 0.151, 0.7466, 0.889], ["C", "4e", 0.2021, 0.6393, 0.0274], ["H", "4e", 0.0439, 0.2257, 0.4023], ["H", "4e", 0.1518, 0.0809, 0.1561], ["H", "4e", 0.2157, 0.7513, 0.8292], ["H", "4e", 0.2742, 0.1048, 0.0103], ["H", "4e", 0.2797, 0.5354, 0.1503], ["H", "4e", 0.4692, 0.0233, 0.5802], ["O", "4e", 0.1925, 0.2656, 0.8126], ["O", "4e", 0.1872, 0.0168, 0.7554], ["O", "4e", 0.4363, 0.673, 0.7265], ["O", "4e", 0.4654, 0.0764, 0.9018], ["N", "4e", 0.0075, 0.7303, 0.0388], ["N", "4e", 0.2745, 0.6479, 0.9516], ["N", "4e", 0.317, 0.5394, 0.09], ["Cl", "4e", 0.3537, 0.1326, 0.8106]], "relaxed_in": "r²SCAN+rVV10", "starting_structure": "a measured one from the Crystallography Open Database"}, "values": {"band_gap_eV": 4.11, "gap_type": "indirect", "valence_top_at": "zone-boundary point k = (0.5, 0.5, 0)", "conduction_bottom_at": "zone-boundary point k = (0, 0.5, 0.5)", "least_direct_gap_eV": 4.25, "least_direct_gap_at": "near k = (0.32, 0.44, 0.09)", "band_gap_with_spin_orbit_eV": 4.11}, "ground_state": {"method": "r²SCAN+rVV10", "program": "dft", "energy_above_hull_meV_per_atom": 604, "band_gap_eV": 3.23, "magnetic_order": "none"}, "notes_on_the_results": {"notes": ["Spin–orbit coupling doesn't change the gap in r²SCAN on this structure, and so is taken not to change HSE06's.", "The remaining notes are on the crystal's structure and ground state.", "Its volume ends 7% smaller than in the measured structure from which it began. The calculation leaves out thermal and zero-point expansion."]}, "run_times": {"this_property": ["HSE06 single point with band energies (72 atoms, 18 k-points, bands at 7 k-points): 73 s on 32 vCPUs (Intel Xeon).", "r²SCAN single point, 2 runs (72 atoms): 8 s (16 k-points) and 24 s (60 k-points) on 16 vCPUs.", "r²SCAN single point with band energies, 4 runs (72 atoms, 16 k-points): from 29 s (bands at 15 k-points) to 40 s (bands at 19 k-points) on 16 vCPUs (Intel Xeon), summing to 2.4 min.", "r²SCAN+SOC single point with band energies (72 atoms, 16 k-points, with a search for the band edges over many further k-points): 54 s on 16 vCPUs (Intel Xeon).", "Together these used 99 vCPU-minutes.", "Of these, the runs added for a study of the band edges with spin–orbit coupling (methods run: r²SCAN, r²SCAN+SOC) used 61 vCPU-minutes.", "A calculation may also rest on runs that weren't added for it."]}}